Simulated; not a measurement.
{"formula": "Ba2TaWO6", "space_group": "Fm-3m", "property": "band gap and magnetic moments under pressure", "method": {"name": "r²SCAN+U (U = 3 eV on W), from cells of slightly less and more volume with the shape and atoms relaxed, at 0 K", "program": "dft", "known_error": "In our tests of r²SCAN on nine mostly stiff crystals without moments, the gap's dE/d ln V was on average 1.0 eV from the measured one and its dE/dP 7 meV per GPa, though a soft crystal's error per GPa can be many times that, and those tests say nothing of a magnet's slopes."}, "notes": ["The slopes leave out spin–orbit coupling, which can change them.", "The remaining notes are on the crystal's structure and ground state.", "The gap in r²SCAN+U may be too narrow, but a U on Mo or W can also open a gap in a crystal that is really a metal.", "The magnetic orders were compared without spin–orbit coupling, which is strong on W, and can change which is lowest.", "r²SCAN+U can choose the wrong magnetic order, or give one to a crystal that really has none."], "caution": "The crystal's structure or ground state is in some doubt; see the notes after the results.", "values": {"gap_slope_with_pressure_meV_per_GPa": -33.3, "gap_slope_with_log_volume_eV": 5.75, "least_direct_gap_slope_with_log_volume_eV": 4.59, "log_moment_slope_with_log_volume": 0.4, "hydrostatic_bulk_modulus_GPa": 173}, "structure": {"cell": {"a": 8.229}, "sites": [["Ba", "8c", 0.25, 0.25, 0.25], ["Ta", "4a", 0, 0, 0], ["W", "4b", 0.5, 0.5, 0.5], ["O", "24e", 0.2424, 0, 0]], "relaxed_in": "r²SCAN+U (U = 3 eV on W)", "starting_structure": "a calculated one from the Alexandria database"}, "ground_state": {"method": "r²SCAN+U", "program": "dft", "energy_above_hull_meV_per_atom": 33, "band_gap_eV": 1.32, "band_gap_with_spin_orbit_eV": 1.34, "magnetic_order": "antiferromagnetic"}, "notes_on_the_results": {"notes": ["With 2% less and more volume (steps of 0.02 in ln V), and the shape and atoms relaxed, in the same magnetic order, the pressure changes by +3.61 and −3.30 GPa, which is a bulk modulus of 173 GPa.", "The r²SCAN+U gap changes by −116 meV when squeezed and by +114 meV when stretched, so dE/d ln V is 5.75 eV and dE/dP is −33.3 meV per GPa.", "The least direct gap changes by −93 meV when squeezed and by +91 meV when stretched, so its dE/d ln V is 4.59 eV and its dE/dP is −26.5 meV per GPa.", "The integral of the spin density's size, which is 0.29 μB per atom, changes by −0.81% when squeezed and by +0.78% when stretched, so d ln m/d ln V is 0.40.", "The remaining notes are on the crystal's structure and ground state.", "The lowest calculated mixture of competing phases rests on the fitted energy of W, with which that metal's compounds are usually off by 0.1 eV for each of its atoms, and seldom by over 0.3. Alloys and other metal-rich compounds of W are left out in r²SCAN+U, and one of them might lower the mixture."]}, "run_times": {"this_property": ["r²SCAN+U relaxation in a fixed cell, 5 runs (20 atoms, 150 k-points, spin-polarised): from 11 s (1 step) to 17 s (3 steps) on 16 vCPUs (AMD EPYC), summing to 67 s.", "r²SCAN+U single point with band energies, 3 runs (20 atoms, 150 k-points, bands at 17 k-points, spin-polarised): 12 to 13 s each on 16 vCPUs (AMD EPYC), summing to 38 s.", "Together these used 28 vCPU-minutes."]}}